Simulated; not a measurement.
{"formula": "SrPd2SnSb", "space_group": "P4/nmm", "property": "orbital make-up of the electronic states", "method": {"name": "r²SCAN, with Löwdin's projections of the states", "program": "our DFT code", "known_error": "In our tests on 61 crystals, our DFT code and VASP agreed within 0.05 eV on a centre and 1 point on a share nine times in ten, but another choice of orbitals often changes a share by 10 to 60% of itself, and typically moves a centre by 0.1 eV, or by 0.3 for an early metal's d and 0.7 for a metal's p."}, "notes": ["Our DFT code projects the states on free atoms' orbitals, made orthogonal by Löwdin's method, and our own script averages over energy, so counts and shares are approximate.", "A shell's centre is the mean energy of the middle 80% of its filled states, over all its element's atoms, and its marks are the means around their 10% and 90% points. Its count includes its share of the bonds, so a formally empty shell has one too.", "Energies are from the Fermi level, and states are counted down to −12 eV, or −17 for Sn 5s, Sn 5p, Sb 5s and Sb 5p. A shell may have gaps between its marks, so its centre is a mean and needn't be a level. Weight in a distant band can pull a mark far out, and the centre too.", "Densities of states are of both spins, and are converged to about 5%, except beside narrow peaks and in dips. Those at the Fermi level are averaged over about 0.1 eV, so beside a steep edge they take in its tail.", "The rest of the states lies in shells that aren't named, such as most elements' outer s, or in no orbital, as between the atoms. Most metals' empty p shells aren't projected on, so their neighbours' counts and shares take in part of that weight.", "The empty d shell of Sr is projected on for the shares, and not for the counts.", "The d shell of Sr is wide enough to take in part of the neighbours' states, so its weight at the Fermi level can be too high.", "These states are calculated without spin–orbit coupling, which would split Sb 5p and Sn 5p."], "structure": {"origin_choice": 2, "cell": {"a": 4.594, "c": 10.96}, "sites": [["Sr", "2c", 0.25, 0.25, 0.2413], ["Pd", "2a", 0.75, 0.25, 0], ["Pd", "2c", 0.25, 0.25, 0.6309], ["Sn", "2b", 0.75, 0.25, 0.5], ["Sb", "2c", 0.25, 0.25, 0.8722]], "relaxed_in": "r²SCAN", "starting_structure": "a calculated one from the Open Quantum Materials Database"}, "values": {"filled_shells": {"Pd 4d": {"electrons_per_atom": 9.4, "centre_eV": -3.28, "lower_mark_eV": -4.6, "upper_mark_eV": -1.8}, "Sn 5s": {"electrons_per_atom": 1.5, "centre_eV": -7.52, "lower_mark_eV": -9.7, "upper_mark_eV": -2.0}, "Sn 5p": {"electrons_per_atom": 2.9, "centre_eV": -2.9, "lower_mark_eV": -6.5, "upper_mark_eV": -0.5}, "Sb 5s": {"electrons_per_atom": 1.6, "centre_eV": -9.81, "lower_mark_eV": -10.5, "upper_mark_eV": -4.6}, "Sb 5p": {"electrons_per_atom": 3.8, "centre_eV": -3.19, "lower_mark_eV": -5.0, "upper_mark_eV": -0.5}}, "states_at_the_fermi_level_per_eV_per_atom": 0.46, "mean_states_per_eV_per_atom_in_ranges_from_the_fermi_level": {"−1.5 to 0 eV": 0.57, "−0.3 to 0 eV": 0.5, "0 to 0.3 eV": 0.43, "0 to 1.5 eV": 0.36}, "shares_at_the_fermi_level_percent": {"Sb 5p": 27, "Pd 4d": 26, "Sr 4d": 18, "Sn 5p": 16, "Sn 5s": 4, "Sb 5s": 2, "the rest": 7}, "states_at_the_fermi_level_per_eV_per_atom_of_its_element": {"Sr 4d": 0.41, "Pd 4d": 0.3, "Sn 5s": 0.084, "Sn 5p": 0.37, "Sb 5s": 0.037, "Sb 5p": 0.63}}, "ground_state": {"method": "r²SCAN", "program": "our DFT code", "energy_above_hull_meV_per_atom": 0, "magnetic_order": "none"}, "notes_on_the_results": {"notes": ["Within 1.5 eV of the Fermi level the density of states, per eV and atom and averaged over about 0.1 eV, is highest (0.81) at −1.00 eV. It stays above half of that from −1.58 to +0.33 eV, which reaches beyond those 1.5 eV. Within 1.5 eV of the Fermi level it is lowest (0.29) at +1.30 eV."]}, "run_times": {"this_property": ["Our DFT code, r²SCAN single point with density of states, 2 runs (10 atoms, 256 k-points, 1,176-point k-mesh for the density of states): 20 to 27 s each on 16 vCPUs (AMD EPYC).", "Of these, the runs added for the analysis of the shells (methods run: r²SCAN) used 5.3 vCPU-minutes.", "Of these, the runs added for the analysis of the Fermi level (methods run: r²SCAN) used 7.2 vCPU-minutes.", "A calculation may also rest on runs that weren't added for it."]}}